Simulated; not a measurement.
{"formula": "CuCoMnO4", "space_group": "P4_122", "property": "magnetic ground state among collinear orders", "method": {"name": "r²SCAN+U (U = 2.3 eV on Co and 1.7 eV on Mn)", "program": "dft", "known_error": "On oxides and halides with a U in our tests, it told rightly whether a magnet has a net moment or is an antiferromagnet in 158 of 184, missed measured ordered moments by 0.3 μB on average, and gave an order to 10 of 11 that really have none. Its competing phases and elements may have used any of our builds. Put on one zero, their energies agreed within 0.13 meV per atom in nine of ten, but about one magnetic run in fifty ended in another state."}, "notes": ["The moments are spins alone, and a site's is that within a sphere whose radius is about 0.4 of its atom's shortest bond.", "A label such as O1 counts that element's sites, in the structure's order.", "r²SCAN binds monovalent Cu in oxides too weakly against divalent Cu and the metal, by about 0.1 eV for each Cu atom in our test against measurement. So it makes Cu₂O unstable against CuO and Cu, though the real one is stable.", "In our tests on oxides, the gap in r²SCAN with a U missed measured ones by 0.5 eV on average, and was about as often too wide as too narrow."], "caution": "Some of these results are doubtful; see the notes after them.", "structure": {"cell": {"a": 5.769, "c": 8.186}, "sites": [["Cu", "4c", 0.2489, 0.2489, 0.375], ["Co", "4a", 0, 0.2471, 0], ["Mn", "4b", 0.5, 0.244, 0], ["O", "8d", 0.0257, 0.2473, 0.7653], ["O", "8d", 0.2486, 0.472, 0.987]], "relaxed_in": "r²SCAN+U (U = 2.3 eV on Co and 1.7 eV on Mn)", "starting_structure": "a calculated one from the Open Quantum Materials Database"}, "values": {"magnetic_order": "ferrimagnetic", "kind_of_order_is_decided_in_this_method": true, "net_moment_μB_per_formula_unit": 3.0, "magnetisation_T": 0.51, "site_moments_μB": {"Cu": -0.28, "Co": 0.08, "Mn": 3.01, "O1": -0.06, "O2": -0.07}, "list_of_orders": [{"order": "parallel spins on Mn with Cu opposed", "energy_meV_per_magnetic_atom": 0}, {"order": "spins opposed in none of the Mn–Mn pairs at 2.92 Å and half at 4.98 Å", "energy_meV_per_magnetic_atom": 17.6}, {"order": "spins opposed in none of the Mn–Mn pairs at 2.92 Å and all at 4.98 Å", "energy_meV_per_magnetic_atom": 24}, {"order": "spins opposed in 1/4 of the Mn–Mn pairs at 2.92 Å and half at 4.98 Å", "energy_meV_per_magnetic_atom": 27}, {"order": "spins opposed in all of the Mn–Mn pairs at 2.92 Å and 1/3 at 4.98 Å", "energy_meV_per_magnetic_atom": 44}]}, "ground_state": {"method": "r²SCAN+U", "program": "dft", "energy_above_hull_meV_per_atom": 40}, "notes_on_the_results": {"notes": ["By their coarse meshes of k-points, the list's energies can be several meV off.", "This is the lowest state found from 13 collinear starts. The list's distances and energies, per Mn, are from rougher runs with fewer k-points, on the structure relaxed from parallel spins. With the two compared states relaxed and with the full k-points, the best other state whose large spins aren't parallel lies 17.0 meV per Mn higher. The list leaves out further states, from +33 up.", "The electrons with a U may settle in several states, and this is the lowest that a search found in this cell. A run that starts from free atoms' orbitals, with high parallel spins, ends instead in another insulating state. That lies 147 meV per atom above the lowest state that a search of the orbitals finds, with both on a starting guess that a learned potential had relaxed and DFT hadn't."]}}